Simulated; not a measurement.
{"formula": "Ti2AlN", "space_group": "P6_3/mmc", "property": "dilute substitutional solute", "of": {"solute": "Mo"}, "method": {"name": "r²SCAN supercell, relaxed in a fixed cell and corrected for its strain", "program": "dft", "known_error": "In pure non-magnetic metals, plain r²SCAN missed 22 measured heats of solution by 0.13 eV on average and up to 0.5, 32 changes of volume by 0.6 Å³ and up to 3.8, with transition metals' the worst, and 18 bindings with a vacancy by 0.07 eV and up to 0.2, and all three heats at saturation were 0.3 to 0.7 eV too high; no compound was checked."}, "notes": ["One atom of Mo took the place of one of Al or Ti or N in a supercell of 96 atoms that repeats every 10.3 Å, and the atoms were relaxed in the fixed cell. Each of three unlike sites was calculated.", "No site between the atoms was calculated. Each relaxation kept its starting symmetry, so a lower form with less would have been missed. Zero-point motion and the entropy of vibrations are left out."], "structure": {"cell": {"a": 2.976, "c": 13.622}, "sites": [["Ti", "4f", "1/3", "2/3", 0.5856], ["Al", "2c", "1/3", "2/3", 0.25], ["N", "2a", 0, 0, 0]], "relaxed_in": "r²SCAN", "starting_structure": "a calculated one from the Materials Project"}, "values": {"replaces": "Al", "heat_of_solution_from_its_element_eV": 0.43, "chemical_potential_of_the_replaced_atom_for_that_heat_from_its_element_eV": -0.78, "heat_of_solution_at_saturation_eV": 0.51, "change_of_volume_Å3_per_solute_atom": -0.3}, "ground_state": {"method": "r²SCAN", "program": "dft", "energy_above_hull_meV_per_atom": 0, "magnetic_order": "none"}, "notes_on_the_results": {"notes": ["Its heat of solution on Al is 0.43 eV, counted from bcc Mo (space group Im-3m). That is for the growth of the host that favours the solute most, with a chemical potential, counted from the element at 0 K, of −0.78 eV for Al, in equilibrium with solid Ti₂N from the Materials Project. It would be 0.74 eV on Ti and 7.12 eV on N, in the growth that favours each. So those differences aren't site preferences. In a growth in which the host is poorest in Al, the Mo prefers the site of Al to that of Ti by 0.79 eV. In a growth in which the host is poorest in Ti, the Mo prefers the site of Ti to that of Al by 0.18 eV. In a growth in which the host is poorest in N, the Mo prefers the site of Al to that of Ti by 0.73 eV. At saturation the heat on Al is 0.51 eV, with chemical potentials, counted from the elements at 0 K, of −0.08 eV for Mo and −0.78 eV for Al, in equilibrium with solid Mo₃Al from the Materials Project and solid Ti₂N from the Materials Project. The higher that is, the less dissolves.", "Relaxing moves the nearest atoms: 6 Ti by 0.02 Å inwards on average; 6 Al by 0.05 Å inwards on average. By the cell's stress and the host's bulk modulus, each atom of Mo would shrink the crystal by 0.3 Å³, or 2% of a mean atom's volume. The Mo has next to no moment."]}, "run_times": {"this_property": ["Choice of a supercell: 2 s on 16 vCPUs (Intel Xeon).", "r²SCAN single point, 3 runs (8 atoms, 2,160 k-points): 15 to 16 s each on 4 vCPUs, summing to 46 s.", "r²SCAN single point, 6 runs (96 atoms): from 64 s (18 k-points, spin-polarised) to 3.4 min (180 k-points) on 16 vCPUs (AMD EPYC), summing to 12 min.", "r²SCAN relaxation in a fixed cell, 6 runs (96 atoms, 18 k-points): from 37 s to 81 s (both of those: 4 steps) on 16 vCPUs (AMD EPYC), summing to 6.1 min.", "Together these used 4.9 vCPU-hours.", "Its runs, timed or not, include those on the perfect crystal, but not any shared ones behind its elements' energies and its competing phases."]}}